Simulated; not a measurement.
{"formula": "Sr(AsF6)2", "space_group": "Pm-3m", "property": "phonon spectrum", "method": {"name": "harmonic phonons by finite displacements in r²SCAN", "program": "Our DFT code for the forces and phonopy 4.13 for the interpolation, with our own scripts for the force constants and sums", "known_error": "In our tests of r²SCAN, 11 of 136 crystals with a measured structure had an imaginary mode, and in 7 crystals whose lowest mode was at 20i to 73i cm⁻¹, VASP's lay within 9 cm⁻¹ of it."}, "notes": ["The force constants are from frozen waves at 4 distinct wavevectors, on a superlattice that is at least 19 Å across.", "The LO–TO splitting is from Born charges and ε∞ found by perturbation theory in our DFT code with r²SCAN.", "The zone's boundary is listed only where a wave doubles the cell.", "The dispersion's lines are in the reciprocal axes of the conventional cell, and run from Γ up to the wave that doubles the primitive cell. A point with * is interpolated, which is least sure for the lowest branches, and can make a real mode imaginary. At ζ = 0 the longitudinal modes have their shift for that direction. Only the lowest and the highest modes are listed, and … stands for the rest.", "A negative frequency is an imaginary one.", "The remaining notes are on the crystal's structure and ground state.", "The gap of a halide in r²SCAN is typically 25 to 35% too narrow, by our tests."], "caution": "Some of these results are doubtful; see the notes after them.", "structure": {"cell": {"a": 9.844}, "sites": [["Sr", "1a", 0, 0, 0], ["Sr", "3d", 0.5, 0, 0], ["As", "8g", 0.2521, 0.2521, 0.2521], ["F", "24m", 0.1288, 0.1288, 0.3034], ["F", "24m", 0.3639, 0.3639, 0.184]], "relaxed_in": "r²SCAN", "starting_structure": "a calculated one from the Materials Project"}, "values": {"has_imaginary_modes": true, "most_imaginary_frequency_cm-1": -101, "most_imaginary_at": "Γ", "highest_frequency_cm-1": 787, "optical_frequencies_at_gamma_cm-1": [-101, -101, -82, -82, -82, -82, -82, -82, -80, -80, -80, -77, -64, -64, -64, -57, -39, -39, -32, -32, -32, 14, 14, 14, 40, 40, 40, 65, 65, 65, 73, 73, 86, 86, 86, 90, 90, 90, 93, 93, 93, 100, 100, 100, 103, 103, 103, 111, 120, 120, 125, 125, 125, 126, 126, 126, 155, 207, 207, 213, 213, 213, 220, 226, 226, 226, 229, 229, 229, 240, 240, 240, 243, 243, 243, 247, 247, 266, 266, 266, 290, 342, 342, 342, 345, 345, 345, 347, 347, 347, 350, 350, 350, 354, 354, 360, 360, 360, 360, 363, 363, 363, 365, 365, 365, 368, 370, 370, 370, 371, 371, 371, 376, 376, 376, 380, 380, 387, 387, 387, 399, 399, 399, 401, 401, 401, 412, 417, 417, 476, 476, 492, 492, 492, 520, 520, 520, 523, 523, 523, 552, 552, 552, 594, 594, 594, 614, 614, 614, 633, 633, 633, 664, 727, 727, 732, 732, 732, 732, 741, 741, 741, 743, 743, 743, 744, 744, 744, 752, 752, 752, 762, 762, 762, 770, 787, 787], "frequencies_at_zone_boundary_cm-1": {"X": [-97, -96, -90, -85, -80, -80, -78, -78, -72, -72, -71, -61, -61, -50, -49, -39, -29, -29, -28, -24, -24, -18, -14, 16, 16, 40, 47, 50, 52, 60, 60, 60, 65, 66, 74, 80, 80, 81, 81, 83, 83, 86, 97, 97, 98, 98, 102, 102, 104, 105, 105, 106, 106, 118, 118, 118, 129, 138, 139, 141, 209, 212, 214, 218, 218, 220, 222, 222, 227, 232, 232, 234, 234, 234, 237, 238, 242, 245, 248, 248, 262, 262, 270, 288, 343, 343, 343, 345, 347, 347, 347, 347, 349, 349, 352, 352, 354, 354, 355, 356, 359, 360, 361, 364, 364, 365, 365, 369, 369, 370, 370, 373, 373, 374, 374, 374, 378, 382, 382, 383, 391, 391, 395, 395, 397, 397, 402, 406, 409, 410, 411, 414, 478, 479, 489, 493, 493, 520, 520, 521, 522, 523, 523, 550, 550, 576, 580, 591, 598, 610, 620, 620, 629, 629, 652, 658, 729, 730, 730, 734, 735, 735, 739, 741, 741, 741, 746, 746, 748, 748, 748, 748, 758, 758, 762, 763, 763, 776, 783, 784], "M": [-93, -86, -84, -84, -81, -79, -73, -73, -69, -69, -58, -58, -47, -45, -45, -35, -33, -33, -12, 25, 26, 27, 41, 41, 48, 49, 55, 55, 55, 59, 59, 61, 67, 69, 69, 72, 75, 75, 78, 85, 85, 85, 88, 90, 90, 92, 92, 93, 93, 103, 106, 106, 107, 114, 115, 116, 122, 122, 123, 136, 213, 216, 216, 218, 220, 223, 224, 224, 226, 230, 230, 231, 234, 235, 237, 237, 240, 243, 243, 255, 259, 266, 266, 285, 345, 345, 345, 345, 349, 350, 350, 351, 352, 352, 352, 352, 352, 352, 354, 354, 356, 360, 360, 361, 364, 367, 367, 367, 370, 370, 370, 370, 374, 378, 378, 381, 383, 386, 386, 391, 391, 391, 394, 396, 397, 399, 399, 402, 405, 405, 405, 412, 480, 481, 490, 490, 495, 519, 522, 522, 522, 522, 524, 548, 564, 569, 569, 580, 606, 614, 614, 627, 636, 641, 641, 651, 732, 733, 733, 733, 739, 739, 742, 742, 743, 744, 744, 746, 746, 750, 753, 755, 756, 757, 757, 758, 760, 774, 777, 777], "R": [-82, -82, -75, -75, -75, -67, -67, -67, -65, -65, -65, -60, -60, -60, -41, -41, 14, 14, 14, 41, 42, 42, 42, 50, 50, 50, 60, 65, 65, 69, 69, 69, 71, 71, 78, 78, 78, 80, 80, 80, 85, 85, 85, 86, 89, 91, 91, 91, 93, 93, 93, 97, 97, 97, 99, 99, 99, 122, 122, 124, 219, 219, 222, 222, 222, 226, 226, 226, 228, 228, 228, 228, 228, 228, 229, 229, 243, 249, 249, 249, 262, 262, 262, 283, 348, 349, 349, 349, 349, 350, 350, 350, 352, 352, 355, 355, 355, 356, 356, 356, 357, 357, 357, 357, 357, 360, 360, 360, 375, 375, 377, 377, 377, 385, 385, 385, 387, 387, 387, 392, 394, 394, 394, 394, 394, 394, 397, 397, 397, 398, 398, 412, 483, 483, 492, 492, 492, 521, 521, 521, 522, 522, 522, 562, 562, 565, 565, 565, 621, 621, 621, 622, 638, 638, 638, 643, 737, 737, 743, 743, 743, 744, 744, 744, 744, 744, 744, 747, 747, 747, 747, 751, 751, 751, 755, 758, 758, 772, 772, 772]}, "dispersion_cm-1": {"(ζ, 0, 0)": {"ζ = 0": [-101, -101, -82, -82, -82, -82, -82, -82, -80, -80, -77, -72, -64, -64, -64, -57, -39, -39, -32, -32, -32, 0, 0, 0, 14, 14, 14, 40, 40, 41, 65, 65, 65, "…", 755, 762, 762, 770, 781, 787, 787], "ζ = 1/4*": [-100, -99, -86, -83, -81, -81, -80, -80, -74, -74, -71, -68, -68, -68, -53, -52, -36, -35, -27, -27, "…", 761, 761, 768, 781, 782, 786], "ζ = 1/2": [-97, -96, -90, -85, -80, -80, -78, -78, -72, -72, -71, -61, -61, -50, -49, -39, -29, -29, -28, -24, -24, "…", 763, 763, 776, 783, 784]}, "(ζ, ζ, 0)": {"ζ = 0": [-101, -101, -82, -82, -82, -82, -82, -82, -80, -80, -77, -72, -64, -64, -64, -57, -39, -39, -32, -32, -32, 0, 0, 0, 14, 14, 14, 40, 40, 41, 65, 65, 65, "…", 755, 762, 762, 770, 781, 787, 787], "ζ = 1/4*": [-98, -96, -84, -83, -81, -77, -77, -76, -74, -72, -71, -71, -59, -59, -56, -48, "…", 762, 765, 779, 780, 783], "ζ = 1/2": [-93, -86, -84, -84, -81, -79, -73, -73, -69, -69, -58, -58, -47, -45, -45, -35, -33, -33, -12, 25, "…", 757, 757, 757, 760, 774, 777, 777]}, "(ζ, ζ, ζ)": {"ζ = 0": [-101, -101, -82, -82, -82, -82, -82, -82, -80, -80, -77, -72, -64, -64, -64, -57, -39, -39, -32, -32, -32, 0, 0, 0, 14, 14, 14, 40, 40, 41, 65, 65, 65, "…", 755, 762, 762, 770, 781, 787, 787], "ζ = 1/4*": [-94, -94, -79, -79, -78, -78, -77, -74, -73, -73, -73, -65, -61, -61, -49, -37, -20, -20, 18, 18, 20, 25, 25, 30, 30, "…", 754, 761, 761, 763, 777, 779, 779], "ζ = 1/2": [-82, -82, -75, -75, -75, -67, -67, -67, -65, -65, -65, -60, -60, -60, -41, -41, 14, 14, 14, 41, 42, 42, 42, 50, 50, 50, 60, 65, 65, 69, 69, 69, 71, 71, 78, 78, 78, "…", 747, 751, 751, 751, 755, 758, 758, 772, 772, 772]}}, "density_of_states": {"bin_width_cm-1": 40, "percent_of_modes": [3, 6, 10, 3, 0, 9, 4, 1, 10, 14, 3, 1, 3, 4, 2, 3, 1, 0, 11, 3], "percent_imaginary": 10.8}, "mean_frequency_cm-1": null, "zero_point_energy_meV_per_atom": null, "vibrational_entropy_J_per_K_mol_atoms": null, "isochoric_heat_capacity_J_per_K_mol_atoms": null}, "ground_state": {"method": "r²SCAN", "program": "our DFT code", "energy_above_hull_meV_per_atom": 93, "magnetic_order": "none"}, "notes_on_the_results": {"notes": ["There are imaginary modes at 4 of the 4 wavevectors that were calculated. The lowest calculated mode is 101i cm⁻¹ at Γ. It has 100% of its kinetic energy on F. F moves furthest. So the crystal would distort at 0 K, unless zero-point motion prevents it. Heat can make such a structure stable, which harmonic phonons can't show.", "The optical frequencies at Γ are without the shift of the longitudinal modes, which takes none above the highest.", "The sums over the modes don't count as values, since they need every mode to be real. With every imaginary mode, which is 10.8% of all, taken as a real one of the same size, the sums over the zone give a mean frequency of 330 cm⁻¹, a zero-point energy of 61.3 meV per atom, and at 298 K an entropy of 25.9 and a heat capacity of 19.4 J/(K·mol of atoms). The lowest gap in the spectrum runs from 155 to 207 cm⁻¹.", "The remaining notes are on the crystal's structure and ground state.", "The crystal lies 93 meV per atom above another structure of this formula, one built by analogy with a form of MnAs₂F₁₂, in space group I-42d."]}, "run_times": {"this_property": ["Our DFT code, r²SCAN single point (60 atoms, 16 k-points): 38 s on 4 vCPUs (Intel Xeon).", "Our DFT code, r²SCAN single point, 44 runs: from 18 s (60 atoms, 16 k-points) to 4.0 min (120 atoms, 2×2×2 k-mesh) on 16 vCPUs, summing to 69 min.", "Our DFT code, r²SCAN DFPT permittivity and Born charges with their ground state (60 atoms, 3×3×3 k-mesh, further k-points of its own for the field's response): 74 s on 16 vCPUs (Intel Xeon).", "phonopy, phonon spectrum and thermal properties from given force constants (60 atoms): 7 s on 4 vCPUs (AMD EPYC).", "phonopy, phonon density of states from given force constants (60 atoms): 3 s on 4 vCPUs (AMD EPYC).", "phonopy, phonon dispersion from given force constants (60 atoms): 3 s on 4 vCPUs (AMD EPYC).", "Together these used 19 vCPU-hours."]}}